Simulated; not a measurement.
{"step": "BF2* → BF* + F*", "face": "Ru(0001)", "about": "Part of a network of reactions for the thermal atomic layer deposition of Ru on itself. The slab was cut from the crystal at rev-vdW-DF2's lattice (a = 2.711, c = 4.276 Å), and is 6.4 Å thick, with its lowest 50% of atoms held. In rev-vdW-DF2's tests of this slab with Cl, CO and an adatom, a finer k-mesh than the energies' moved an energy of adsorption by up to 0.01 eV (0.5%), a wider cell (where the site was the same) by 0.01 eV (0.6%), and more held layers by 0.07 eV (3.3%), where the percentages are of those energies' mean size.", "method": "Plane-wave PAW DFT in our DFT code. rev-vdW-DF2 made the structures and vibrations, from starts that learned potentials proposed, and r²SCAN+rVV10, optB88-vdW and RPBE are single points on those structures. optB88-vdW is close kin to rev-vdW-DF2, so their agreement shows little, and RPBE has no dispersion, so it binds large fragments too weakly. A star marks what is adsorbed. Each fragment is alone in its cell on a clean face, where a film that grows is crowded and rough. Energies are electronic, with no zero-point energy unless they say so. The slab is Ru64, with its lowest 32 atoms held, in a cell of 1.02 nm² by 22.5 Å, with a dipole correction. Its k-mesh is 2×2 shifted for structures and 3×3 shifted for energies, which are extrapolated from a Gaussian smearing of 0.2 eV. Each energy had a search for lower electronic states. rev-vdW-DF2's also tested for a magnet, and the other methods have spin only where it found one. Wavenumbers are with the slab held still, so by the reduced mass the stretch of a bond to one of its atoms is too low, by up to about half where that atom is much the lighter. Reactants and products are each at their lowest found, and apart, from runs that aren't among those timed here. Atoms count as bonded within 1.22 times the sum of their covalent radii plus 0.1 Å, and hollows of different stacking aren't told apart.", "search": "The learned potential PET-MAD began 18 scans and 40 guesses with the bonds half made, and refined the lowest, which it also tried at 24 other places. Another learned potential climbed from 32 copies of the lowest tops. DFT tried 2 of the lowest paths, and a lower one may exist. Moves between sites and conformers are taken to be faster than the step. One calculator jumped between all these structures, which is the likely cause of any warning on its trajectory's energy.", "known_errors": ["Against 15 barriers of small molecules on Ru, Rh, Ir and NiAl, derived from measurements (three are those of functionals that match molecular beams, one of them RPBE), the mean absolute error was 0.41 eV (46% of the mean size) in rev-vdW-DF2, 0.50 (55%) in r²SCAN+rVV10, 0.35 (39%) in optB88-vdW and 0.16 (18%) in RPBE. On average rev-vdW-DF2 put the 7 from the gas 0.56 eV (77%) too low, the 5 splittings on the surface 0.29 eV (31%) too low and the 3 recombinations 0.28 eV (22%) too high. In rev-vdW-DF2, 29 differences between them of over 0.2 eV (0.87 on average) were 58% off, and 86% had the right sign. So rev-vdW-DF2 missed our pass mark (0.2 eV and 25%, with differences under 50% off and 85% right in sign). RPBE met it. Trends between faces are barely tested. No measured case had a halogen, a precursor or a large ligand, or was on Mo or a silicide.", "A random 162 steps were searched again on PET-MAD alone, about three times as hard and from another seed. In rev-vdW-DF2 its top was over 0.1 eV lower (about 14% of a typical barrier) in 24, and that much higher in 11. Only 10 of the lower ones were converged saddles that lead to the products, and those were at most 0.5 eV lower.", "As a test of the program alone, VASP made r²SCAN+rVV10 single points on the same structures for 1099 steps of smaller fragments without spin. Its barriers differed from our DFT code's by a mean 0.004 eV (0.6% of their mean size), and by at most 0.03."], "outcome": "The top is a saddle that was converged on DFT's forces, with a negative curvature along its mode. DFT relaxations from its two sides gave the structures before and after it. Those could stop at 0.05 eV/Å, so either may be a shelf and no true minimum.", "top_above_the_reactants_eV": {"rev-vdW-DF2": 0.71, "r²SCAN+rVV10": 0.74, "optB88-vdW": 0.73, "RPBE": 0.76, "range": "0.05 eV, 7% of their mean size (0.03 eV without RPBE)"}, "reaction_energy_eV": {"rev-vdW-DF2": 0.15, "r²SCAN+rVV10": 0.1, "optB88-vdW": 0.19, "RPBE": 0.24, "range": "0.14 eV, 82% of their mean size (0.09 eV without RPBE)", "signs": "agree"}, "rates": {"about": "By transition-state theory, at kT/h over the highest in free energy of the top and the two sides, with no tunnelling, diffusion or count of equivalent paths. Where two fragments meet, a constant is per site, and is to be multiplied by both coverages. The adsorbate's atoms vibrate harmonically on a rigid slab, with imaginary modes and those under 50 cm⁻¹ raised to that, which understates the entropy of what is loosely bound.", "°C": [200, 300, 400], "forward": {"rev-vdW-DF2_zero_point_change_to_the_top_eV": -0.05, "rev-vdW-DF2_prefactor_over_the_top_at_300_°C_per_s": "3.5e+12", "log10_rate_constant_per_s": {"rev-vdW-DF2": [5.5, 6.8, 7.7], "r²SCAN+rVV10": [5.2, 6.5, 7.5], "optB88-vdW": [5.2, 6.6, 7.5], "RPBE": [4.9, 6.3, 7.3], "range": [0.6, 0.5, 0.4], "range_without_RPBE": [0.3, 0.3, 0.2]}}, "backward": {"rev-vdW-DF2_zero_point_change_to_the_top_eV": -0.01, "rev-vdW-DF2_prefactor_over_the_top_at_300_°C_per_s": "7.1e+12", "log10_rate_constant_per_s": {"rev-vdW-DF2": [6.9, 8.0, 8.7], "r²SCAN+rVV10": [6.1, 7.3, 8.1], "optB88-vdW": [7.1, 8.1, 8.8], "RPBE": [7.3, 8.3, 9.0], "range": [1.2, 1.0, 0.9], "range_without_RPBE": [1.0, 0.8, 0.7]}}}, "in_rev-vdW-DF2": {"apart": {"BF2*": "B to 1 Ru", "BF*": "B to 3 Ru", "F*": "F to 3 Ru"}, "along_the_path": {"before": {"eV_against_the_top_on_the_structures_mesh": -0.71, "parting_F1–B2_Å": 1.38, "bonded": "B to 1 Ru"}, "top": {"eV_against_the_top_on_the_structures_mesh": 0.0, "parting_F1–B2_Å": 2.12, "bonded": "F to 1 Ru; B to 2 Ru"}, "after": {"eV_against_the_top_on_the_structures_mesh": -0.54, "parting_F1–B2_Å": 3.23, "bonded": "F to 3 Ru; B to 3 Ru"}}, "at_the_top": {"bonds_to_the_slab_Å": {"F1–Ru(s)": [2.0], "B2–Ru(s)": [2.13, 2.14]}, "own_bonds_Å": {"B2–F3": 1.31}, "bader_charge_e": -0.47, "bader_charges_e": {"F1": -0.64, "B2": 1.0, "F3": -0.83}, "work_function_eV": {"clean": 5.3, "with_it": 5.74}, "d_band_centre_of_the_bonded_atoms_when_clean_eV": -1.46, "largest_move_of_a_slab_atom_Å": 0.07, "wavenumbers_cm-1": "262i 64 87 129 239 278 331 466 1283", "structure_Å": "F1 0.00 0.00 2.03; B2 0.01 -2.08 1.64; F3 0.00 -2.36 2.91; Ru(s) 0.00 0.05 0.03; Ru(s) -1.40 -2.34 0.05; Ru(s) 1.40 -2.34 0.05"}}, "run_times": ["a search for a fragment's poses with the learned potential PET-MAD (67 atoms): 321 s on 16 vCPUs (Intel Xeon).", "a search for a step's saddles with the learned potential PET-MAD (67 atoms): 849 s on 16 vCPUs (Intel Xeon).", "rev-vdW-DF2 search for a saddle and its ends in our DFT code, with the learned potential PET-MAD choosing the steps, 2 runs (67 atoms): 334 to 539 s each on 16 vCPUs (AMD EPYC).", "rev-vdW-DF2 relaxation of a slab in our DFT code (64 atoms): 29 s on 16 vCPUs (AMD EPYC).", "rev-vdW-DF2 single point on a slab in our DFT code, with a search for lower electronic states, 3 runs (64 to 67 atoms): 16 to 521 s each on 16 vCPUs (AMD EPYC, Intel Xeon).", "r²SCAN+rVV10 single point on a slab in our DFT code, with a search for lower electronic states, 2 runs (64 to 67 atoms): 130 to 185 s each on 16 vCPUs (AMD EPYC, Intel Xeon).", "optB88-vdW single point on a slab in our DFT code, with a search for lower electronic states, 2 runs (64 to 67 atoms): 32 to 50 s each on 16 vCPUs (AMD EPYC).", "RPBE single point on a slab in our DFT code, with a search for lower electronic states, 2 runs (64 to 67 atoms): 24 to 40 s each on 16 vCPUs (AMD EPYC).", "searches for saddles and their ends with a learned potential, and not DFT (67 atoms): 18 s on one shared H100.", "rev-vdW-DF2 force constants of an adsorbate by finite differences in our DFT code (67 atoms): 358 s on 16 vCPUs (AMD EPYC)."]}